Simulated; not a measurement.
{"formula": "Rb3Tl2NpSe6", "space_group": "C2/m", "property": "orbital make-up of the electronic states", "method": {"name": "r²SCAN+rVV10, with Löwdin's projections of the states", "program": "our DFT code", "known_error": "In our tests on 61 crystals, our DFT code and VASP agreed within 0.05 eV on a centre and 1 point on a share nine times in ten, but another choice of orbitals often changes a share by 10 to 60% of itself, and typically moves a centre by 0.1 eV, or by 0.3 for an early metal's d and 0.7 for a metal's p."}, "notes": ["Our DFT code projects the states on free atoms' orbitals, made orthogonal by Löwdin's method, and our own script averages over energy, so counts and shares are approximate.", "A shell's centre is the mean energy of the middle 80% of its filled states, over all its element's atoms, and its marks are the means around their 10% and 90% points. Its count includes its share of the bonds, so a formally empty shell has one too.", "Energies are from the Fermi level, and states are counted down to −12 eV, or −17 for Rb 4p, Tl 6s, Tl 6p, Np 6d and Se 4p. A shell may have gaps between its marks, so its centre is a mean and needn't be a level. Weight in a distant band can pull a mark far out, and the centre too.", "In reality the 5f states of Np are much changed by spin–orbit coupling and by correlation, which are left out, so their figures are only a rough guide.", "Densities of states are of both spins, and are converged to about 5%, except beside narrow peaks and in dips. Those at the Fermi level are averaged over about 0.1 eV, so beside a steep edge they take in its tail.", "The empty d shell of Rb isn't projected on, though those of Ca, Sr and Ba are. So the other atoms' figures take in part of that weight, and can read up to about a fifth higher than they would beside one of those three.", "The rest of the states lies in shells that aren't named, such as most elements' outer s, or in no orbital, as between the atoms. Most metals' empty p shells aren't projected on, so their neighbours' counts and shares take in part of that weight.", "The d shell of Np is wide enough to take in part of the neighbours' states, so its weight in the filled states and at the Fermi level can be too high.", "These states are calculated without spin–orbit coupling, which would split Rb 4p, Se 4p and Tl 6p.", "The remaining notes are on the crystal's structure and ground state.", "A partly filled 5f shell has several states in r²SCAN, and a calculation can end in one that is up to 0.1 eV per atom above the lowest, with another gap and another ranking of the magnetic orders.", "The ground state's moments on neptunium are the spins alone, without the orbital moments that spin–orbit coupling brings. The real moments on neptunium, and their order, may be quite different, or they may vanish.", "r²SCAN puts the filled 5f levels of neptunium too high and the empty ones too low, which can close a gap, and then makes its magnetic order unreliable.", "r²SCAN+rVV10 can give a metal moments that are too large, or that the real one lacks, and can choose the wrong order."], "structure": {"cell": {"a": 7.366, "b": 12.77, "c": 8.27, "beta": 107.05}, "sites": [["Rb", "2a", 0, 0, 0], ["Rb", "4g", 0, 0.3262, 0], ["Tl", "4h", 0, 0.165, 0.5], ["Np", "2d", 0, 0.5, 0.5], ["Se", "4i", 0.2489, 0, 0.7036], ["Se", "8j", 0.2268, 0.3397, 0.6988]], "relaxed_in": "r²SCAN+rVV10", "starting_structure": "a calculated one from the Alexandria database"}, "values": {"filled_shells": {"Rb 4p": {"electrons_per_atom": 6.0, "centre_eV": -11.31, "lower_mark_eV": -11.7, "upper_mark_eV": -11.0}, "Tl 6s": {"electrons_per_atom": 1.4, "centre_eV": -5.63, "lower_mark_eV": -8.0, "upper_mark_eV": -1.2}, "Tl 6p": {"electrons_per_atom": 1.4, "centre_eV": null, "lower_mark_eV": null, "upper_mark_eV": -2.0}, "Np 6d": {"electrons_per_atom": 2.3, "centre_eV": null, "lower_mark_eV": null, "upper_mark_eV": -1.2}, "Np 5f": {"electrons_per_atom": 3.9, "centre_eV": -1.28, "lower_mark_eV": -2.1, "upper_mark_eV": -0.8}, "Se 4p": {"electrons_per_atom": 4.7, "centre_eV": -2.12, "lower_mark_eV": -4.0, "upper_mark_eV": -1.1}}, "states_at_the_fermi_level_per_eV_per_atom": 0.42, "mean_states_per_eV_per_atom_in_ranges_from_the_fermi_level": {"−1.5 to 0 eV": 0.67, "−0.3 to 0 eV": 0.27, "0 to 0.3 eV": 0.36, "0 to 1.5 eV": 0.42}, "shares_at_the_fermi_level_percent": {"Se 4p": 40, "Tl 6s": 31, "Np 6d": 12, "Np 5f": 10, "Tl 6p": 1, "the rest": 6}, "states_at_the_fermi_level_per_eV_per_atom_of_its_element": {"Tl 6s": 0.78, "Tl 6p": 0.02, "Np 6d": 0.63, "Np 5f": 0.5, "Se 4p": 0.34}}, "ground_state": {"method": "r²SCAN+rVV10", "program": "our DFT code", "energy_above_hull_meV_per_atom": 79, "magnetic_order": "ferromagnetic", "kind_of_order_is_decided_in_this_method": false}, "notes_on_the_results": {"notes": ["Part of Tl 6p lies far down, among the s bands, which pull its lower mark down to −12.7 eV, and can pull its centre too, which comes out at −4.99 eV, so neither is given as a value.", "Part of Np 6d lies far down, among the s bands, which pull its lower mark down to −12.7 eV, and can pull its centre too, which comes out at −4.10 eV, so neither is given as a value.", "Within 1.5 eV of the Fermi level the density of states, per eV and atom and averaged over about 0.1 eV, is highest (1.55) at −1.35 eV. It stays above half of that from −1.98 to −0.83 eV, which reaches beyond those 1.5 eV. Within 1.5 eV of the Fermi level it is lowest (0.005) at −0.50 eV."]}, "run_times": {"this_property": ["Our DFT code, r²SCAN+rVV10 single point with density of states, with its SCF unconverged (24 atoms, 80 k-points, 480-point k-mesh for the density of states, spin-polarised): 6.3 min on 16 vCPUs (AMD EPYC).", "Our DFT code, r²SCAN+rVV10 single point with density of states (24 atoms, 80 k-points, 480-point k-mesh for the density of states, spin-polarised): 34 min on 32 vCPUs (Intel Xeon).", "Together these used 20 vCPU-hours."]}}